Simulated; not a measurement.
{"formula": "CsGd2Ag3Se5", "space_group": "Cmcm", "property": "a calculation that gave no result", "of": {"calculation": "magnetocrystalline anisotropy", "settings": {"functional": "r2SCAN", "self-consistent": true}}, "method": {"name": "magnetocrystalline anisotropy, for the crystal as relaxed in r²SCAN+rVV10", "program": "dft"}, "notes": ["The remaining notes are on the crystal's structure and ground state.", "The gap in r²SCAN+rVV10 is typically 20 to 30% too narrow, by our tests.", "r²SCAN+rVV10 can choose the wrong magnetic order, or give one to a crystal that really has none."], "structure": {"cell": {"a": 4.292, "b": 15.385, "c": 17.515}, "sites": [["Cs", "4c", 0, 0.0611, 0.25], ["Ag", "4c", 0, 0.3437, 0.25], ["Ag", "8f", 0, 0.4174, 0.5396], ["Gd", "8f", 0, 0.1929, 0.5952], ["Se", "4c", 0, 0.7468, 0.25], ["Se", "8f", 0, 0.1797, 0.07], ["Se", "8f", 0, 0.4326, 0.1171]], "relaxed_in": "r²SCAN+rVV10", "starting_structure": "a measured one from the Crystallography Open Database"}, "ground_state": {"method": "r²SCAN+rVV10", "program": "dft", "energy_above_hull_meV_per_atom": 0, "magnetic_order": "antiferromagnetic"}, "notes_on_the_results": {"notes": ["The anisotropy is not settled, since the spins' response to spin–orbit coupling comes out unstable. An unstable response may be the method's fault, or the calculated collinear order may be no minimum."]}, "run_times": {"this_calculation": ["r²SCAN single point with force-theorem magnetic anisotropy, stopped by an error, 3 runs (44 atoms, 12 k-points, spin-polarised): 6.2 to 11 min each on 16 vCPUs (AMD EPYC), summing to 24 min."]}}